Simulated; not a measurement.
{"formula": "Sr3Mn2VO9", "space_group": "P2/c", "property": "orbital make-up of the electronic states", "method": {"name": "r²SCAN+U (U = 1.7 eV on Mn and 1 eV on V), with Löwdin's projections of the states", "program": "our DFT code", "known_error": "In our tests on eleven compounds of Cr to Ni, VASP's U, which acts on other orbitals than our DFT code's, gave the d states 1 to 9 points more of the valence edge, in one made the lowest empty state another band's, and moved the d states' centre up by up to 0.4 eV and the anion's p down by up to 0.6 in the five where those were compared, while another choice of orbitals often changes a share by 10 to 60% of itself."}, "notes": ["Our DFT code projects the states on free atoms' orbitals, made orthogonal by Löwdin's method, and our own script averages over energy, so counts and shares are approximate.", "A shell's centre is the mean energy of the middle 80% of its filled states, over all its element's atoms, and its marks are the means around their 10% and 90% points. Its count includes its share of the bonds, so a formally empty shell has one too.", "What a shell has below the lowest energy that is counted, as in the 2s bands of N, O and F, is left out, so its count can be short.", "Energies are from the valence-band top, and states are counted down to −12 eV. A shell may have gaps between its marks, so its centre is a mean and needn't be a level. Weight in a distant band can pull a mark far out, and the centre too.", "The U lowers the filled states of the shell that it acts on and raises the empty ones, so these figures depend on its size.", "The shares of the highest filled and the lowest empty state are means over any states that are degenerate with them. Those within 0.3 eV can differ, since a flatter band nearby can outweigh that state.", "The rest of the states lies in shells that aren't named, such as most elements' outer s, or in no orbital, as between the atoms. Most metals' empty p shells aren't projected on, so their neighbours' counts and shares take in part of that weight.", "The empty d shell of Sr is projected on for the shares, and not for the counts.", "The d shell of Sr is wide enough to take in part of the neighbours' states, so its weight in the filled states can be too high.", "The remaining notes are on the crystal's structure and ground state.", "In our tests on oxides, the gap in r²SCAN with a U missed measured ones by 0.5 eV on average, and was about as often too wide as too narrow.", "r²SCAN+U can choose the wrong magnetic order, or give one to a crystal that really has none."], "structure": {"cell": {"a": 6.665, "b": 5.476, "c": 9.388, "beta": 90.66}, "sites": [["Sr", "2e", 0, 0.2453, 0.25], ["Sr", "4g", 0.3286, 0.2424, 0.5837], ["Mn", "4g", 0.1628, 0.2493, 0.9175], ["V", "2f", 0.5, 0.2589, 0.25], ["O", "2a", 0, 0, 0], ["O", "2c", 0, 0.5, 0], ["O", "2e", 0, 0.7367, 0.25], ["O", "4g", 0.3348, 0.0161, 0.8321], ["O", "4g", 0.3363, 0.2444, 0.087], ["O", "4g", 0.3413, 0.4741, 0.3326]], "relaxed_in": "r²SCAN+U (U = 1.7 eV on Mn and 1 eV on V)", "starting_structure": "a calculated one from the Alexandria database"}, "values": {"filled_shells": {"Mn 3d": {"electrons_per_atom": 4.8, "centre_eV": -4.23, "lower_mark_eV": -5.9, "upper_mark_eV": -1.1}, "V 3d": {"electrons_per_atom": 2.9, "centre_eV": -4.82, "lower_mark_eV": -6.0, "upper_mark_eV": -2.7}, "O 2p": {"electrons_per_atom": 5.1, "centre_eV": -3.2, "lower_mark_eV": -5.6, "upper_mark_eV": -1.2}}, "shares_within_0.3_eV_of_the_valence_band_top_percent": {"Mn 3d": 53, "O 2p": 31, "V 3d": 6, "the rest": 9}, "shares_within_0.3_eV_of_the_conduction_band_bottom_percent": {"Mn 3d": 54, "O 2p": 27, "V 3d": 8, "the rest": 10}, "shares_of_the_highest_filled_state_percent": {"Mn 3d": 50, "O 2p": 34, "V 3d": 8, "Sr 4d": 1, "the rest": 8}, "shares_of_the_lowest_empty_state_percent": {"Mn 3d": 58, "O 2p": 24, "V 3d": 8, "the rest": 11}}, "ground_state": {"method": "r²SCAN+U", "program": "our DFT code", "energy_above_hull_meV_per_atom": 48, "magnetic_order": "antiferromagnetic"}, "notes_on_the_results": {"notes": ["The remaining notes are on the crystal's structure and ground state.", "The crystal's relaxation began in space group P-3m1 with 15 atoms in the primitive cell, and didn't keep that symmetry.", "Against the structure on which the magnetic orders were first compared, the lowest one's relaxation shifts atoms by up to 0.12 Å."]}, "run_times": {"this_property": ["Our DFT code, r²SCAN+U single point with density of states, 2 runs (60 atoms, 45 k-points, 270-point k-mesh for the density of states, spin-polarised): 4.8 to 5.7 min each on 16 vCPUs (AMD EPYC).", "Of these, the runs added for the analysis of the shells (methods run: r²SCAN+U) used 91 vCPU-minutes.", "Of these, the runs added for the analysis of the band edges (methods run: r²SCAN+U) used 77 vCPU-minutes.", "A calculation may also rest on runs that weren't added for it."]}}